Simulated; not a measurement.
{"formula": "Ti4Ta4W3", "space_group": "C2/m", "property": "electric field gradients and quadrupole couplings", "method": {"name": "r²SCAN", "program": "dft", "known_error": "In our tests on 74 crystals, none a known magnet or with a U, 83 quadrupole couplings lay typically 10% from the measured ones, but small ones can be far off, and in four salts with nearly degenerate d orbitals Fe's Mössbauer splittings were mostly 1.6 to 3 times too large."}, "notes": ["The gradients are for atoms at rest. Vzz is the tensor's principal value of largest size. A coupling is the size of eQVzz/h, for the isotope's tabulated quadrupole moment Q (Stone, IAEA, INDC(NDS)-0833, 2021). A site's number counts its element's sites in the structure's order.", "Spin–orbit coupling is left out, which can move the gradients at and beside Ta and W. In our tests it moved some heavy elements' by next to nothing, and Bi's in Bi₂Se₃ by over half.", "We haven't compared a gradient at W1 and W2 with measurement, so the known error doesn't cover it.", "The gradients are those of the magnetic state, whose order, uneven filling of the orbitals or slight distortion can give a site a gradient or an asymmetry that the structure's symmetry forbids. Where it makes a site's atoms differ, the largest is given. An NQR line leaves out the hyperfine field of that order, which would split it."], "caution": "Some of these results are doubtful; see the notes after them.", "structure": {"cell": {"a": 29.14, "b": 4.541, "c": 2.834, "beta": 95.25}, "sites": [["Ti", "4i", 0.091, 0, 0.7831], ["Ti", "4i", 0.2748, 0, 0.0584], ["Ta", "4i", 0.1811, 0, 0.4591], ["Ta", "4i", 0.454, 0, 0.65], ["W", "2a", 0, 0, 0], ["W", "4i", 0.3646, 0, 0.8647]], "relaxed_in": "r²SCAN", "starting_structure": "a calculated one from the Alexandria database"}, "values": {"sites": {"Ti1": {"Vzz_1e21_V_per_m2": 1.2, "asymmetry": 0.22, "Vzz_axis": "towards a neighbouring Ti", "isotope": "49Ti", "quadrupole_coupling_size_MHz": 7.17, "highest_NQR_line_MHz": 1.53}, "Ti2": {"Vzz_1e21_V_per_m2": -2.88, "asymmetry": 0.44, "Vzz_axis": "towards a neighbouring W", "isotope": "49Ti", "quadrupole_coupling_size_MHz": 17.2, "highest_NQR_line_MHz": 3.61}, "Ta1": {"Vzz_1e21_V_per_m2": -7.35, "asymmetry": 0.53, "isotope": "181Ta", "quadrupole_coupling_size_MHz": 563, "highest_NQR_line_MHz": 117}, "Ta2": {"Vzz_1e21_V_per_m2": 6.69, "asymmetry": 0.27, "isotope": "181Ta", "quadrupole_coupling_size_MHz": 512, "highest_NQR_line_MHz": 109}, "W1": {"Vzz_1e21_V_per_m2": 6.58, "asymmetry": 0.25}, "W2": {"Vzz_1e21_V_per_m2": -4.66, "asymmetry": 0.13}}}, "ground_state": {"method": "r²SCAN", "program": "dft", "energy_above_hull_meV_per_atom": 52, "magnetic_order": "antiferromagnetic", "kind_of_order_is_decided_in_this_method": false}, "notes_on_the_results": {"notes": ["At Ta1, Ta2, W1 and W2, a coarser mesh of k-points may change the gradient by up to a quarter, or by 0.04 × 10²¹ V/m² where it is small.", "The remaining notes are on the crystal's structure and ground state.", "The magnetic order is undecided, since the lowest states are too close to rank with confidence. DFT often gives a metal weak moments that the real one lacks, so this one's may not be real."]}, "run_times": {"this_property": ["r²SCAN single point with electric field gradients, 2 runs (11 atoms, spin-polarised): 3.5 min (504 k-points) and 6.2 min (1,056 k-points) on 16 vCPUs (AMD EPYC)."]}}